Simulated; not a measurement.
{"formula": "BiCdSe2Br", "space_group": "Pnma", "property": "phonon spectrum", "method": {"name": "harmonic phonons by finite displacements in r²SCAN+rVV10", "program": "The DFT code for the forces and phonopy 4.13 for the interpolation, with our own scripts for the force constants and sums", "known_error": "In our tests of r²SCAN on insulators without moments, the highest optical frequency at Γ, without any longitudinal shift, was typically 1.3% from the measured one (91 crystals) and the entropy at 298 K 1.2% (62), with nine in ten within about 6 and 4%, but one soft polar mode was 30% too low."}, "notes": ["The force constants are from frozen waves at 8 distinct wavevectors, on a superlattice that is at least 8 Å across.", "The LO–TO splitting is from Born charges and ε∞ found by perturbation theory with r²SCAN.", "The optical frequencies at Γ are without the shift of the longitudinal modes.", "The sums over the modes are given whether or not the crystal survives to each temperature, and leave out anharmonicity and thermal expansion.", "An instability between the calculated wavevectors could be missed, as could a weak one to a uniform strain.", "The Debye temperature is that of a Debye spectrum with the same mean frequency, and can lie far from the usual one, which rests on the sound waves.", "The dispersion's lines are in the reciprocal axes of the conventional cell, and run from Γ up to the wave that doubles the primitive cell. A point with * is interpolated, which is least sure for the lowest branches, and can make a real mode imaginary. At ζ = 0 the longitudinal modes have their shift for that direction. On a superlattice under 10 Å across, a low mode with * can be off by half or more, as one was in our test of HfVGe. Here the interpolation may well make the lowest modes too soft.", "Wavevectors q are in the reciprocal axes of the conventional cell.", "The vibrations are calculated without spin–orbit coupling, which can shift them with such heavy atoms.", "The remaining notes are on the crystal's structure and ground state.", "Without spin–orbit coupling, the gap in r²SCAN+rVV10 of a compound of Pb, Bi or Po can be far wider than the real one, as it is in PbTe and Bi₂Te₃.", "With spin–orbit coupling a gap in r²SCAN+rVV10 is usually too narrow, so it needn't be nearer the real one than the gap without."], "caution": "Some of these results are doubtful; see the notes after them.", "values": {"has_imaginary_modes": false, "highest_frequency_cm-1": 209, "optical_frequencies_at_gamma_cm-1": [27, 30, 34, 36, 36, 38, 39, 45, 45, 47, 49, 49, 56, 58, 58, 63, 68, 75, 76, 78, 79, 80, 83, 86, 88, 101, 101, 102, 106, 108, 115, 118, 118, 123, 124, 127, 132, 136, 138, 139, 141, 142, 143, 143, 145, 164, 169, 169, 172, 179, 184, 185, 187, 190, 192, 199, 203], "highest_longitudinal_frequency_at_gamma_cm-1": 209, "frequencies_at_zone_boundary_cm-1": {"q = (0, 0, 1/2)": [20, 20, 22, 22, 32, 32, 32, 32, 40, 40, 42, 42, 50, 50, 51, 51, 52, 52, 64, 64, 74, 74, 84, 84, 84, 84, 86, 86, 98, 98, 111, 111, 112, 112, 121, 121, 125, 125, 131, 131, 141, 141, 142, 142, 143, 143, 145, 145, 168, 168, 174, 174, 184, 184, 185, 185, 193, 193, 202, 202], "q = (1/2, 0, 0)": [20, 20, 24, 24, 33, 33, 34, 34, 42, 42, 45, 45, 47, 47, 51, 51, 63, 63, 66, 66, 72, 72, 84, 84, 85, 85, 96, 96, 101, 101, 103, 103, 106, 106, 122, 122, 124, 124, 127, 127, 134, 134, 139, 139, 141, 141, 144, 144, 166, 166, 171, 171, 182, 182, 193, 193, 196, 196, 200, 200], "q = (1/2, 0, 1/2)": [22, 22, 23, 23, 32, 32, 34, 34, 41, 41, 43, 43, 50, 50, 50, 50, 63, 63, 65, 65, 78, 78, 80, 80, 84, 84, 97, 97, 99, 99, 104, 104, 112, 112, 121, 121, 126, 126, 128, 128, 131, 131, 137, 137, 142, 142, 142, 142, 166, 166, 171, 171, 182, 182, 192, 192, 196, 196, 200, 200], "q = (1/2, 1/2, 1/2)": [38, 38, 38, 38, 49, 49, 49, 49, 51, 51, 51, 51, 58, 58, 58, 58, 70, 70, 70, 70, 80, 80, 80, 80, 93, 93, 93, 93, 115, 115, 115, 115, 119, 119, 119, 119, 126, 126, 126, 126, 142, 142, 142, 142, 151, 151, 151, 151, 159, 159, 159, 159, 183, 183, 183, 183, 189, 189, 189, 189], "q = (1/2, 1/2, 0)": [38, 38, 38, 38, 49, 49, 49, 49, 51, 51, 51, 51, 60, 60, 60, 60, 69, 69, 69, 69, 79, 79, 79, 79, 93, 93, 93, 93, 114, 114, 114, 114, 118, 118, 118, 118, 130, 130, 130, 130, 139, 139, 139, 139, 153, 153, 153, 153, 159, 159, 159, 159, 183, 183, 183, 183, 189, 189, 189, 189], "q = (0, 1/2, 1/2)": [40, 40, 41, 41, 45, 45, 50, 50, 52, 52, 53, 53, 55, 55, 58, 58, 68, 68, 70, 70, 75, 75, 79, 79, 87, 87, 94, 94, 114, 114, 116, 116, 119, 119, 121, 121, 124, 124, 135, 135, 143, 143, 145, 145, 146, 146, 154, 154, 158, 158, 159, 159, 175, 175, 184, 184, 184, 184, 195, 195], "q = (0, 1/2, 0)": [40, 40, 41, 41, 45, 45, 48, 48, 52, 52, 52, 52, 60, 60, 60, 60, 64, 64, 69, 69, 72, 72, 78, 78, 87, 87, 98, 98, 113, 113, 113, 113, 119, 119, 128, 128, 129, 129, 134, 134, 137, 137, 140, 140, 148, 148, 153, 153, 159, 159, 161, 161, 175, 175, 183, 183, 186, 186, 195, 195]}, "dispersion_cm-1": {"(ζ, 0, 0)": {"ζ = 0": [0, 0, 0, 27, 30, 34, 36, 36, 39, 40, 45, 45, 47, 49, 49, 56, 58, 58, 63, 74, 75, 76, 78, 80, 83, 84, 86, 88, 101, 101, 102, 105, 108, 115, 118, 123, 124, 127, 129, 132, 136, 138, 141, 141, 142, 143, 143, 145, 164, 169, 172, 175, 179, 184, 185, 190, 192, 198, 199, 209], "ζ = 1/4*": [12, 13, 24, 25, 31, 33, 33, 34, 40, 42, 45, 45, 47, 47, 48, 55, 57, 60, 68, 72, 74, 74, 81, 81, 85, 86, 87, 89, 101, 101, 102, 106, 107, 115, 121, 123, 124, 125, 125, 128, 136, 139, 139, 140, 140, 142, 143, 145, 165, 169, 171, 172, 181, 184, 186, 192, 194, 197, 198, 207], "ζ = 1/2": [20, 20, 24, 24, 33, 33, 34, 34, 42, 42, 45, 45, 47, 47, 51, 51, 63, 63, 66, 66, 72, 72, 84, 84, 85, 85, 96, 96, 101, 101, 103, 103, 106, 106, 122, 122, 124, 124, 127, 127, 134, 134, 139, 139, 141, 141, 144, 144, 166, 166, 171, 171, 182, 182, 193, 193, 196, 196, 200, 200]}, "(0, ζ, 0)": {"ζ = 0": [0, 0, 0, 27, 30, 34, 36, 36, 39, 39, 45, 46, 47, 49, 49, 56, 58, 58, 63, 68, 75, 76, 78, 79, 83, 86, 88, 96, 101, 102, 105, 108, 115, 118, 118, 123, 124, 127, 132, 136, 138, 139, 141, 142, 143, 143, 143, 164, 169, 169, 172, 174, 179, 184, 185, 187, 190, 192, 199, 203], "ζ = 1/4*": [19, 33, 34, 38, 41, 45, 45, 50, 51, 51, 52, 54, 54, 57, 62, 64, 64, 67, 68, 69, 74, 75, 79, 79, 80, 80, 101, 108, 108, 112, 113, 114, 122, 123, 124, 125, 125, 128, 129, 131, 131, 133, 140, 145, 147, 148, 148, 152, 159, 161, 164, 170, 178, 181, 183, 184, 184, 186, 197, 198], "ζ = 1/2": [40, 40, 41, 41, 45, 45, 48, 48, 52, 52, 52, 52, 60, 60, 60, 60, 64, 64, 69, 69, 72, 72, 78, 78, 87, 87, 98, 98, 113, 113, 113, 113, 119, 119, 128, 128, 129, 129, 134, 134, 137, 137, 140, 140, 148, 148, 153, 153, 159, 159, 161, 161, 175, 175, 183, 183, 186, 186, 195, 195]}, "(0, 0, ζ)": {"ζ = 0": [0, 0, 0, 27, 30, 34, 36, 36, 39, 39, 45, 45, 47, 49, 49, 56, 58, 59, 63, 68, 75, 76, 79, 79, 80, 83, 86, 88, 101, 102, 105, 105, 108, 118, 118, 123, 124, 127, 132, 136, 138, 139, 141, 142, 143, 143, 145, 148, 169, 169, 172, 175, 183, 184, 185, 187, 190, 196, 199, 203], "ζ = 1/4*": [10, 12, 17, 26, 30, 31, 33, 37, 41, 41, 42, 43, 49, 49, 50, 52, 56, 57, 62, 66, 75, 75, 81, 81, 82, 85, 85, 87, 98, 102, 107, 107, 111, 114, 122, 122, 122, 126, 130, 134, 139, 140, 141, 142, 143, 143, 145, 147, 168, 168, 173, 175, 183, 184, 185, 186, 191, 195, 200, 202], "ζ = 1/2": [20, 20, 22, 22, 32, 32, 32, 32, 40, 40, 42, 42, 50, 50, 51, 51, 52, 52, 64, 64, 74, 74, 84, 84, 84, 84, 86, 86, 98, 98, 111, 111, 112, 112, 121, 121, 125, 125, 131, 131, 141, 141, 142, 142, 143, 143, 145, 145, 168, 168, 174, 174, 184, 184, 185, 185, 193, 193, 202, 202]}}, "density_of_states": {"bin_width_cm-1": 20, "percent_of_modes": [1, 7, 17, 13, 7, 11, 14, 12, 5, 12, 0]}, "mean_frequency_cm-1": 107, "mean_frequency_by_element_cm-1": {"Bi": 75, "Cd": 90, "Se": 138, "Br": 93}, "debye_temperature_of_the_mean_frequency_K": 205, "widest_gap_cm-1": 0, "zero_point_energy_meV_per_atom": 19.8, "vibrational_free_energy_meV_per_atom": {"50 K": 18, "100 K": 10, "200 K": -19, "298 K": -61, "600 K": -233, "1000 K": -520}, "vibrational_entropy_J_per_K_mol_atoms": {"50 K": 8.8, "100 K": 20.4, "200 K": 35.7, "298 K": 45.3, "600 K": 62.5, "1000 K": 75.2}, "isochoric_heat_capacity_J_per_K_mol_atoms": {"50 K": 12.8, "100 K": 20.1, "200 K": 23.5, "298 K": 24.3, "600 K": 24.8, "1000 K": 24.9}, "isochoric_specific_heat_at_298_K_J_per_g_K": 0.217, "mean_on_site_force_constant_N_per_m": {"Bi": 96, "Cd": 66, "Se": 98, "Br": 47}, "rms_displacement_along_one_axis_at_298_K_Å": null, "rms_displacement_along_one_axis_at_0_K_Å": null, "rms_displacement_by_axis_at_298_K_Å": null}, "structure": {"cell": {"a": 10.003, "b": 4.123, "c": 13.123}, "sites": [["Bi", "4c", 0.1926, 0.25, 0.0279], ["Cd", "4c", 0.4945, 0.25, 0.7634], ["Se", "4c", 0.2511, 0.25, 0.6703], ["Se", "4c", 0.4446, 0.25, 0.3862], ["Br", "4c", 0.0743, 0.25, 0.3961]], "relaxed_in": "r²SCAN+rVV10", "starting_structure": "a measured one from the Crystallography Open Database"}, "ground_state": {"method": "r²SCAN+rVV10", "program": "dft", "energy_above_hull_meV_per_atom": 0, "magnetic_order": "none"}, "notes_on_the_results": {"notes": ["No mode is imaginary at the wavevectors that were calculated. Between them the interpolation dips to 14i cm⁻¹ in a few modes, which is probably its own error.", "The zone's boundary is listed only where a wave doubles the cell. The softest mode there has 41% of its kinetic energy on Bi, 27% on Se, 20% on Cd and 12% on Br, and moves the atoms mostly along a.", "The spectrum has no gap wider than 6 cm⁻¹.", "The displacements are unsettled and may be far off, and the sums at 50 to 200 K are less sure than the rest, since they rest on the longest waves, which the interpolation makes too soft.", "The remaining notes are on the crystal's structure and ground state.", "The ground state's band edges weren't searched for again with spin–orbit coupling, so its gap with that may be too wide."]}, "run_times": {"this_property": ["r²SCAN+rVV10 single point (20 atoms, 48 k-points): 39 s on 4 vCPUs (Intel Xeon).", "r²SCAN+rVV10 single point, 82 runs: from 14 s (20 atoms, 48 k-points) to 2.2 min (40 atoms, 24 k-points) on 16 vCPUs, summing to 86 min.", "r²SCAN DFPT permittivity and Born charges with their ground state (20 atoms, 36 k-points, 108-point k-mesh for the density and further k-points of its own for the field's response): 3.0 min on 16 vCPUs (Intel Xeon).", "phonopy, phonon spectrum and thermal properties from given force constants (20 atoms): 3 s on 4 vCPUs (AMD EPYC).", "phonopy, phonon density of states from given force constants (20 atoms): 2 s on 4 vCPUs (AMD EPYC).", "phonopy, phonon dispersion from given force constants (20 atoms): 2 s on 4 vCPUs (AMD EPYC).", "Together these used 24 vCPU-hours."]}}